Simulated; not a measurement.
{"property": "hyperfine couplings of a paramagnetic defect, as ESR and ENDOR would see them", "host": "4H-SiC", "formula": "SiC", "defect": "N on a site of C next to an interstitial H", "symbol": "N_C–H_i", "charge": 1, "spin_S": "1/2", "lies_on": "the quasi-cubic site of C", "method": "Every coupling is calculated by DFT, and not measured, in the plane-wave PAW program VASP 6.6.1 (a patched build), with the tensors as in Szász, Hornos, Marsman and Gali (Phys. Rev. B 88, 075202). Each is under its method's name: the screened hybrid HSE06; DD-PBE0, an unscreened hybrid with a share of 1/ε∞ = 0.151 of exact exchange (with ε∞ from r²SCAN in our DFT code); the meta-GGA r²SCAN; or the GGA PBEsol. With less exact exchange a trapped carrier tends to spread further. The cell has 160 sites, on r²SCAN's lattice from our DFT code, with the Γ point alone, a cutoff of 400 eV and the PAW files C, H, N and Si_GW. The starting structure and the spin came from an earlier search over sites, shapes and spins, in r²SCAN and HSE06 in our DFT code. HSE06 relaxed it at that spin, aiming at forces under 0.05 eV/Å. Each method was then made self-consistent at that one structure and spin, from HSE06's orbitals. To show the one k-point's error, which is probably smaller in the hybrids, PBEsol was also run on a 2×2×2 Monkhorst–Pack mesh. The contact term includes VASP's perturbative term for the core's polarisation at C and N, which VASP finds with a GGA's potential in every method. It leaves out the frozen core's polarisation at Si. The calculation is scalar-relativistic, with no spin–orbit coupling, and so has no g shift and no orbital term. It has no vibrations either. Nuclear spins, moments and abundances are from EasySpin's table, after Stone (IAEA INDC(NDS)-0658 and 0650).", "lab_check": "For nuclei other than transition-metal guests' own, the method passed its check against 73 measured couplings of 45 centres: HSE06's median error in a coupling's size was 7%, with 65 within 30%. DD-PBE0's was 7%, r²SCAN's 10% and PBEsol's 19%. HSE06's median error in 16 measured quadrupole couplings' sizes was 8%, and 58 of 71 centres had the point group of their source's model. Signs weren't checked, and many of the measured values were read from abstracts or from others' tables. Another 8 measured centres have no finished calculation.", "known_error": "In tests in HSE06 on a few centres, the largest coupling of the atom with the most spin changed by up to 7% in a cell twice as large (5 centres, in SiC, AlN, Si₃N₄ and HfO₂), by up to 3% with a higher cutoff and finer grids (9 centres), and by under 1% when relaxed further (10). In the first two of those tests, weaker couplings changed by up to 11% and 6%. All of those were at the Γ point. For five more centres in smaller cells of InGaZnO₄, In₂O₃ and ZnO, three of them at a mean-value point, the higher cutoff and finer grids changed none by over 4%. In narrower gaps the spin reaches further, and the errors are larger: for Se⁺ in Si, in PBEsol, 512 sites on a mesh changed the nearest Si's coupling by about 20%, and a weaker one by over a factor of two. Each PAW file was tested on a few small radicals or free ions, against all-electron X2C in PySCF in the same functional, with the coupling's operator by our own code. Each isotope below has VASP's error in a for the worst test with s-like spin, and for the worst with pure p or d spin, whose a comes from polarisation alone, where there was such a test. Those errors are percentages of the all-electron HSE06 value, and a positive one lies on the side away from zero. With p or d spin, much of r²SCAN's and PBEsol's difference from HSE06 in a is this error in the core's treatment, so b and the atoms' spins compare the functionals more fairly. The field gradients weren't tested in that way. Quadrupole couplings of B, Zn, Ga, Ge and In may be somewhat off. Searching 61 defects again, with three times the random moves, found a lower state at 7 of their 183 stable charges (4%).", "definitions": "Couplings are for H = S·A·I, with the state's whole spin S, and include the sign of the isotope's magnetic moment. The isotropic part a is the contact term. The axial part b is half of the dipolar principal value of largest size, so an axial tensor has a + 2b along its axis and a − b across it. At g = 2, 28.0 MHz splits a line by 1 mT. Vzz is the electric field gradient's principal value of largest size, and η is |Vxx − Vyy|/|Vzz|. In the methods other than HSE06, b and Vzz are from the principal values whose axes lie nearest to HSE06's. An atom's spin is the net spin, in electrons, of all the space that is nearer to it than to any other atom, so a vacancy's is shared among its neighbours. The parts by angular momentum are those within its PAW sphere, which misses much of a diffuse orbital and can take in some of a neighbour's. Places are in Å from the defect's middle. They and the axes are in the Cartesian frame of the primitive cell below. A small v is a vacancy.", "notes": ["In the search this charge was never the lowest, at any Fermi level in the gap, so it would be seen only out of equilibrium, as after light or irradiation."], "structure_in_HSE06": {"in_words": "One H lies between the sites, with 3 Si at 1.92 to 2.00 Å, 3 C at 2.06 to 2.12 Å and 1 N at 2.30 Å. One N lies on a 4-fold site of C, with 4 Si at 1.89 to 1.92 Å and 1 H at 2.30 Å. Those two atoms are 2.30 Å apart.", "atoms_as_element_x_y_z_spin": ["H -0.76 0.44 0.73 0.46", "N 0.76 -0.44 -0.73 0.02", "Si 2.30 -1.33 -0.08 0.00", "Si 0.74 -0.43 -2.63 0.00", "Si 0.72 1.35 -0.07 0.02", "Si -0.82 -1.30 -0.07 0.02", "Si -2.34 1.35 -0.08 0.01", "C 0.74 1.34 1.82 0.06", "C -0.79 -1.32 1.82 0.06", "C -2.34 1.35 1.82 0.03", "C -0.80 2.24 -0.73 0.04", "C -2.34 -0.43 -0.73 0.04", "Si 0.75 -0.43 2.47 0.01", "Si -0.81 2.25 2.45 0.00", "Si -2.35 -0.43 2.45 0.00"]}, "spin_on_all_atoms_by_element": {"HSE06": {"C": 0.35, "H": 0.46, "N": 0.02, "Si": 0.17}, "DD-PBE0": {"C": 0.36, "H": 0.44, "N": 0.02, "Si": 0.18}, "r²SCAN": {"C": 0.37, "H": 0.44, "N": 0.02, "Si": 0.17}, "PBEsol": {"C": 0.38, "H": 0.4, "N": 0.02, "Si": 0.2}, "PBEsol on the mesh": {"C": 0.39, "H": 0.4, "N": 0.02, "Si": 0.2}}, "isotopes": {"¹H": {"I": "1/2", "γ/2π_MHz/T": 42.577, "natural_abundance_percent": 99.9885, "tests_on_radicals": {"with s-like spin": {"all_electron_a_in_HSE06_MHz": 1440, "VASP's_error_percent": {"HSE06": 0, "r²SCAN": 1, "PBEsol": 0}}}}, "¹⁴N": {"I": "1", "γ/2π_MHz/T": 3.078, "Q_barn": 0.02044, "natural_abundance_percent": 99.632, "tests_on_radicals": {"with s-like spin": {"all_electron_a_in_HSE06_MHz": 127, "VASP's_error_percent": {"HSE06": 2, "r²SCAN": 13, "PBEsol": 5}}, "with pure p spin": {"all_electron_a_in_HSE06_MHz": 26.2, "VASP's_error_percent": {"HSE06": 6, "r²SCAN": 67, "PBEsol": 22}}, "VASP's_error_in_b_in_HSE06_percent": 3}}, "²⁹Si": {"I": "1/2", "γ/2π_MHz/T": -8.465, "natural_abundance_percent": 4.6832, "tests_on_radicals": {"with s-like spin": {"all_electron_a_in_HSE06_MHz": -416, "VASP's_error_percent": {"HSE06": 1, "r²SCAN": -5, "PBEsol": 2}}, "with pure p spin": {"all_electron_a_in_HSE06_MHz": -145, "VASP's_error_percent": {"HSE06": 3, "r²SCAN": -15, "PBEsol": 8}}, "VASP's_error_in_b_in_HSE06_percent": -1}}, "¹³C": {"I": "1/2", "γ/2π_MHz/T": 10.708, "natural_abundance_percent": 1.07, "tests_on_radicals": {"with s-like spin": {"all_electron_a_in_HSE06_MHz": 288, "VASP's_error_percent": {"HSE06": 1, "r²SCAN": 9, "PBEsol": 5}}, "with pure p spin": {"all_electron_a_in_HSE06_MHz": 83.2, "VASP's_error_percent": {"HSE06": 5, "r²SCAN": 40, "PBEsol": 19}}, "VASP's_error_in_b_in_HSE06_percent": 3}}}, "about_the_shells": "No symmetry was imposed on the runs. The approximate point group has those of the crystal's operations that keep the nearby atoms within 0.07 Å (0.2 Å in a flexible network, if its bonds match), and the main spins and their couplings within 15%, in HSE06 or on a mesh if one was run. Spins and tensors are averaged over it, since the supercell and its k-point often have less symmetry than the defect. Where they split like nuclei by more than that, the group found is too low. A shell is the nuclei of one element that lie about as far from the defect's middle and whose principal values match within about 5% of the largest, by symmetry or by chance. Its values are their mean, and its place, neighbours and axis are those of one of them. Only the defect's own atoms, those with the most spin and the most strongly coupled are given, and none that lies nearly as close to the defect's image in the next cell. The values are for one frozen structure, whose spin can be gathered on fewer atoms than ESR finds. A real centre that hops or tunnels between like distortions shows their average, and one on another of the host's sites may differ.", "approximate_point_group": "Cs", "shells": [{"nucleus": "¹H", "count": 1, "role": "the defect's own and the one with the most spin in HSE06", "place_Å": "-0.76 0.44 0.73", "neighbours": "3 Si at 1.92 to 2.00 Å and 3 C at 2.06 to 2.12 Å", "spin_on_each_atom": {"HSE06": 0.462, "DD-PBE0": 0.442, "r²SCAN": 0.442, "PBEsol": 0.395, "PBEsol on the mesh": 0.395}, "spin_in_its_sphere_in_HSE06": {"s": 0.261, "p": 0.002}, "isotropic_a_MHz": {"HSE06": 1002, "DD-PBE0": 959, "r²SCAN": 998, "PBEsol": 826, "PBEsol on the mesh": 830}, "axial_b_MHz": {"HSE06": 2.55, "DD-PBE0": 2.46, "r²SCAN": 2.79, "PBEsol": 2.1, "PBEsol on the mesh": 2.0}, "principal_values_in_HSE06_MHz": [1008, 1001, 999]}, {"nucleus": "¹⁴N", "count": 1, "role": "the defect's own", "place_Å": "0.76 -0.44 -0.73", "from_the_nearest_atom_with_the_most_spin_Å": 2.3, "neighbours": "4 Si at 1.89 to 1.92 Å", "spin_on_each_atom": {"HSE06": 0.022, "DD-PBE0": 0.021, "r²SCAN": 0.021, "PBEsol": 0.021, "PBEsol on the mesh": 0.023}, "spin_in_its_sphere_in_HSE06": {"s": 0.003, "p": 0.013}, "isotropic_a_MHz": {"HSE06": 7.45, "DD-PBE0": 7.54, "r²SCAN": 8.07, "PBEsol": 8.23, "PBEsol on the mesh": 6.71}, "core's_part_of_a_in_HSE06_MHz": -0.84, "axial_b_MHz": {"HSE06": 1.26, "DD-PBE0": 1.19, "r²SCAN": 1.22, "PBEsol": 1.02, "PBEsol on the mesh": 1.21}, "principal_values_in_HSE06_MHz": [9.96, 6.2, 6.18], "axis_of_b_in_HSE06": "0.70 -0.40 -0.59", "quadrupole_coupling_eQVzz/h_MHz": {"HSE06": -0.11, "DD-PBE0": -0.12, "r²SCAN": -0.14, "PBEsol": -0.14, "PBEsol on the mesh": -0.09}, "η_in_HSE06": 0.66}, {"nucleus": "²⁹Si", "count": 1, "place_Å": "-2.34 1.35 -0.08", "from_the_nearest_atom_with_the_most_spin_Å": 2.0, "neighbours": "4 C at 1.88 to 1.91 Å and 1 H at 2.00 Å", "spin_on_each_atom": {"HSE06": 0.012, "DD-PBE0": 0.013, "r²SCAN": 0.011, "PBEsol": 0.016, "PBEsol on the mesh": 0.016}, "spin_in_its_sphere_in_HSE06": {"s": 0.005, "p": -0.004, "d": 0.01}, "isotropic_a_MHz": {"HSE06": -43.8, "DD-PBE0": -45.8, "r²SCAN": -44.7, "PBEsol": -50.1, "PBEsol on the mesh": -46.2}, "axial_b_MHz": {"HSE06": 0.55, "DD-PBE0": 0.41, "r²SCAN": 0.86, "PBEsol": 0.05, "PBEsol on the mesh": -0.16}, "principal_values_in_HSE06_MHz": [-44.5, -44.2, -42.7], "axis_of_b_in_HSE06": "0.74 -0.43 0.52"}, {"nucleus": "¹³C", "count": 2, "place_Å": "0.74 1.34 1.82", "from_the_nearest_atom_with_the_most_spin_Å": 2.06, "neighbours": "4 Si at 1.89 to 1.90 Å and 1 H at 2.06 Å", "spin_on_each_atom": {"HSE06": 0.057, "DD-PBE0": 0.057, "r²SCAN": 0.059, "PBEsol": 0.058, "PBEsol on the mesh": 0.056}, "spin_in_its_sphere_in_HSE06": {"s": 0.004, "p": 0.029}, "isotropic_a_MHz": {"HSE06": 25.4, "r²SCAN": 29.7, "PBEsol": 20.7, "PBEsol on the mesh": 19.6}, "core's_part_of_a_in_HSE06_MHz": -5.58, "axial_b_MHz": {"HSE06": 6.11, "DD-PBE0": 6.14, "r²SCAN": 6.51, "PBEsol": 5.96, "PBEsol on the mesh": 5.82}, "principal_values_in_HSE06_MHz": [37.6, 19.3, 19.2], "axis_of_b_in_HSE06": "0.49 0.36 0.79"}, {"nucleus": "²⁹Si", "count": 2, "place_Å": "2.29 2.24 2.45", "from_the_nearest_atom_with_the_most_spin_Å": 3.94, "neighbours": "4 C at 1.88 to 1.90 Å", "spin_on_each_atom": {"HSE06": 0.021, "DD-PBE0": 0.021, "r²SCAN": 0.022, "PBEsol": 0.021, "PBEsol on the mesh": 0.02}, "spin_in_its_sphere_in_HSE06": {"s": 0.004, "p": 0.011, "d": 0.002}, "isotropic_a_MHz": {"HSE06": -28.0, "DD-PBE0": -27.8, "r²SCAN": -30.9, "PBEsol": -27.9, "PBEsol on the mesh": -26.2}, "axial_b_MHz": {"HSE06": -4.29, "DD-PBE0": -4.27, "r²SCAN": -4.41, "PBEsol": -4.09, "PBEsol on the mesh": -4.06}, "principal_values_in_HSE06_MHz": [-36.6, -23.9, -23.6], "axis_of_b_in_HSE06": "0.81 0.48 0.33"}, {"nucleus": "²⁹Si", "count": 1, "place_Å": "-3.89 2.24 2.45", "from_the_nearest_atom_with_the_most_spin_Å": 3.99, "neighbours": "4 C at 1.88 to 1.89 Å", "spin_on_each_atom": {"HSE06": 0.013, "DD-PBE0": 0.014, "r²SCAN": 0.014, "PBEsol": 0.014, "PBEsol on the mesh": 0.013}, "spin_in_its_sphere_in_HSE06": {"s": 0.003, "p": 0.007, "d": 0.001}, "isotropic_a_MHz": {"r²SCAN": -25.8, "PBEsol": -24.8, "PBEsol on the mesh": -18.7}, "axial_b_MHz": {"HSE06": -2.66, "DD-PBE0": -2.65, "r²SCAN": -2.69, "PBEsol": -2.53, "PBEsol on the mesh": -2.59}, "principal_values_in_HSE06_MHz": [-29.0, -21.2, -20.9], "axis_of_b_in_HSE06": "0.82 -0.47 -0.33"}, {"nucleus": "²⁹Si", "count": 1, "place_Å": "0.75 -0.43 2.47", "from_the_nearest_atom_with_the_most_spin_Å": 2.46, "neighbours": "4 C at 1.87 to 1.89 Å", "spin_on_each_atom": {"HSE06": 0.006, "DD-PBE0": 0.006, "r²SCAN": 0.006, "PBEsol": 0.007, "PBEsol on the mesh": 0.007}, "spin_in_its_sphere_in_HSE06": {"s": 0.003, "p": 0.003, "d": -0.001}, "isotropic_a_MHz": {"HSE06": -23.4, "r²SCAN": -23.3, "PBEsol": -24.4, "PBEsol on the mesh": -22.7}, "axial_b_MHz": {"HSE06": -1.89, "DD-PBE0": -1.86, "r²SCAN": -1.92, "PBEsol": -1.76, "PBEsol on the mesh": -1.71}, "principal_values_in_HSE06_MHz": [-27.2, -21.7, -21.3], "axis_of_b_in_HSE06": "0.64 -0.37 0.67"}, {"nucleus": "¹³C", "count": 2, "place_Å": "-2.34 -0.43 -0.73", "from_the_nearest_atom_with_the_most_spin_Å": 2.32, "neighbours": "4 Si at 1.87 to 1.90 Å", "spin_on_each_atom": {"HSE06": 0.042, "DD-PBE0": 0.042, "r²SCAN": 0.044, "PBEsol": 0.041, "PBEsol on the mesh": 0.043}, "spin_in_its_sphere_in_HSE06": {"s": 0.003, "p": 0.022}, "isotropic_a_MHz": {"HSE06": 17.1, "DD-PBE0": 16.2, "r²SCAN": 20.1, "PBEsol": 14.7, "PBEsol on the mesh": 14.1}, "core's_part_of_a_in_HSE06_MHz": -4.3, "axial_b_MHz": {"HSE06": 4.76, "DD-PBE0": 4.69, "r²SCAN": 5.01, "PBEsol": 4.36, "PBEsol on the mesh": 4.55}, "principal_values_in_HSE06_MHz": [26.7, 12.5, 12.2], "axis_of_b_in_HSE06": "0.78 0.34 0.53"}], "agreement_between_methods": {"about": "Each is against HSE06. The overlap is 1 − Σ|s − s′|/Σ(|s| + |s′|) over all atoms, and is 1 where their spins are the same. The counts and the mean are over the shells above that have a principal value of 5 MHz or more in HSE06, and the mean is of the changes' sizes, in the principal value whose axis lies nearest to that of HSE06's largest.", "DD-PBE0": {"overlap_of_the_atoms'_spins": 0.98, "shells_with_the_same_sign_of_a": "8 of 8", "same_strongest_shell": true, "mean_change_in_the_largest_principal_value_percent": 2}, "r²SCAN": {"overlap_of_the_atoms'_spins": 0.97, "shells_with_the_same_sign_of_a": "8 of 8", "same_strongest_shell": true, "mean_change_in_the_largest_principal_value_percent": 6}, "PBEsol": {"overlap_of_the_atoms'_spins": 0.93, "shells_with_the_same_sign_of_a": "8 of 8", "same_strongest_shell": true, "mean_change_in_the_largest_principal_value_percent": 8}}, "host_crystal": {"space_group": "P6_3mc", "primitive_cell_Å": ["3.0779 0.0000 0.0000", "-1.5390 2.6655 0.0000", "0.0000 0.0000 10.0772"], "supercell_matrix": [[0, 4, 0], [2, -1, -1], [-5, -2, 0]], "nearest_image_Å": 12.3}, "run_times": ["a rough start in PBEsol or PBEsol+U, an HSE06 relaxation, and the couplings in HSE06 and then in the three other methods, and in PBEsol on a mesh, in VASP (161 atoms): 1,802 s on 16 vCPUs (Intel Xeon)."]}